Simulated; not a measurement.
{"fragment": "Ti(HCl)CpN", "formula": "TiC5H6NCl", "abbreviations": {"Cp": "cyclopentadienyl, C5H5"}, "face": "TiN(100)", "about": "Part of a network of reactions for the thermal atomic layer deposition of TiN on itself. The slab was cut from the crystal at rev-vdW-DF2's lattice (a = 4.230 Å), and is 6.4 Å thick, with its lowest 50% of atoms held and N and Ti outermost. In rev-vdW-DF2 it had the lowest surface energy of 6 endings with the film's own formula, of 6 low-index faces that aren't polar, each in its smallest cell. In rev-vdW-DF2's tests of this slab with Cl, CO and an adatom, a finer k-mesh than the energies' moved an energy of adsorption by up to 0.03 eV (1.4%), a wider cell (where the site was the same) by 0.010 eV (0.5%), and more held layers by 0.12 eV (6.2%), where the percentages are of those energies' mean size. Its low work function can bring the program's warning of density in the vacuum, but 7.5 Å more vacuum moved the energies of NH₃, NH₂ and Br by under 0.001 eV (0.1% of their binding). Vibrations are taken on a rigid slab, so by the reduced mass the stretch of a bond to one of its N, other than H's, can be a quarter or more too low.", "method": "Plane-wave PAW DFT. rev-vdW-DF2 made the structures and vibrations, from starts that learned potentials proposed, and r²SCAN+rVV10, optB88-vdW and RPBE are single points on those structures. optB88-vdW is close kin to rev-vdW-DF2, so their agreement shows little, and RPBE has no dispersion, so it binds large fragments too weakly. A star marks what is adsorbed. Each fragment is alone in its cell on a clean face, where a film that grows is crowded and rough. Energies are electronic, with no zero-point energy unless they say so. The slab is Ti48N48, with its lowest 48 atoms held, in a cell of 1.07 nm² by 27.5 Å, with a dipole correction. Its k-mesh is 2×2 shifted for structures and 3×3 for energies, which are extrapolated from a Gaussian smearing of 0.2 eV. Each energy had a search for lower electronic states. rev-vdW-DF2's also tested for a magnet, and the other methods have spin only where it found one. Free molecules and solids were relaxed in rev-vdW-DF2 too, in cells and meshes of their own, and each method has one cutoff for them and the slab. Atoms count as bonded within 1.22 times the sum of their covalent radii plus 0.1 Å, and hollows of different stacking aren't told apart. Wavenumbers are with the slab held still, so by the reduced mass the stretch of a bond to one of its atoms is too low, by up to about half where that atom is much the lighter.", "search": "The learned potential PET-MAD relaxed 112 starts, which were made by docking it at random sites. It then tried 96 changes to the lowest. Another learned potential relaxed 144 more starts. DFT relaxed 3 of the proposed structures.", "known_errors": ["Against 9 binding energies of H, O and small molecules on Ru, Rh and Ir, derived from measurements, the mean absolute error was 0.33 eV (29% of the mean size) in rev-vdW-DF2, 0.49 (43%) in r²SCAN+rVV10, 0.33 (29%) in optB88-vdW and 0.29 (25%) in RPBE. In rev-vdW-DF2, all of them were too strong. RPBE's error is mostly that of NH₃ and two alkanes, which it binds too weakly or not at all. In rev-vdW-DF2, 7 differences between them of over 0.2 eV (0.61 on average) were 25% off, and 100% had the right sign. So rev-vdW-DF2 missed our pass mark (0.2 eV and 25%, with differences under 50% off and 85% right in sign). Trends between faces are barely tested. No measured case had a halogen, a precursor or a large ligand, or was on Mo or a compound.", "In all 26 whole reactions that were checked against tabulated enthalpies (of metal halides, carbonyls and RuO₄), all four methods put the way from the gaseous precursor to the film too far uphill, by a mean 1.6 to 1.9 eV a molecule (47% to 57% of the mean size). Their spread doesn't show this error, and how it's shared among the steps is unknown.", "A random 75 early fragments were searched again, about three times as hard and from another seed. In rev-vdW-DF2 that found a state over 0.1 eV lower (3% of a mean formation energy) in 6 of them, by at most 0.8 eV. The larger ones among them had had about 50 to 65 starts on PET-MAD, where later ones have 112."], "first_starts_that_became_something_else_on_PET-MAD": {"TiCpNCl* + H*": 57, "TiCp(NH)Cl*": 19, "Ti(CpH)NCl*": 12, "TiCpN* + HCl*": 3, "others": 3}, "formation_energy_eV": {"reaction": "Ti(solid) + 5 CH4(g) + HCl(g) + NH3(g) → Ti(HCl)CpN* + 9 H2(g)", "r²SCAN+rVV10": 8.2, "optB88-vdW": 7.15, "RPBE": 8.97, "signs": "agree"}, "in_rev-vdW-DF2": {"bonded": "no bond to the slab", "bonds_to_the_slab_Å": "none, and the nearest contact is 2.86 Å", "own_bonds_Å": {"Ti1–C2": 2.42, "Ti1–C4": 2.54, "C2–C4": 1.43, "Ti1–C6": 2.53, "C4–C6": 1.42, "Ti1–C8": 2.42, "C6–C8": 1.43, "Ti1–C10": 2.38, "C2–C10": 1.42, "C8–C10": 1.42, "Ti1–Cl12": 2.51, "Cl12–H13": 1.31, "Ti1–N14": 1.62}, "bader_charge_e": -0.14, "bader_charges_e": {"Ti1": 1.55, "C2": -0.22, "C4": -0.18, "C6": -0.16, "C8": -0.18, "C10": -0.14, "Cl12": -0.28, "N14": -1.02}, "work_function_eV": {"clean": 3.17, "with_it": 3.33}, "largest_move_of_a_slab_atom_Å": 0.07, "wavenumbers_cm-1": "10 15 22 36 43 47 62 85 96 157 203 244 277 354 356 548 591 593 731 759 762 822 823 845 858 984 993 1009 1033 1050 1097 1241 1331 1338 1408 1411 2650 3085 3101 3112 3125 3153", "structure_Å": "Ti1 0.00 0.00 4.98; C2 0.04 0.98 2.76; H3 0.08 2.06 2.70; C4 1.17 0.09 2.72; H5 2.22 0.39 2.67; C6 0.68 -1.23 2.88; H7 1.29 -2.14 2.91; C8 -0.74 -1.17 2.99; H9 -1.41 -2.02 3.11; C10 -1.13 0.19 2.89; H11 -2.15 0.57 2.95; Cl12 1.67 0.38 6.81; H13 2.91 0.23 6.40; N14 -1.26 0.32 5.94"}, "doubts": ["Some of these results are doubtful; see the notes after them."], "notes_on_the_results": {"doubts": ["In DFT 1 of its 3 starts didn't stay whole, and the lowest of those became TiHCpNCl*, so this minimum may be a high and short-lived one, whose energy is no guide to how strongly the face binds it."]}, "run_times": ["a search for a fragment's poses with the learned potential PET-MAD (110 atoms): 1,494 s on 16 vCPUs (Intel Xeon).", "relaxations with a learned potential, and not DFT (110 atoms): 34 s on one shared H100.", "rev-vdW-DF2 relaxation of a slab, 4 runs (96 to 110 atoms): 72 to 532 s each on 16 vCPUs (AMD EPYC, Intel Xeon).", "rev-vdW-DF2 single point on a slab, with a search for lower electronic states, 3 runs (96 to 110 atoms): 30 to 1,072 s each on 16 vCPUs (AMD EPYC, Intel Xeon).", "r²SCAN+rVV10 single point on a slab, with a search for lower electronic states, 2 runs (96 to 110 atoms): 211 to 222 s each on 16 vCPUs (AMD EPYC).", "optB88-vdW single point on a slab, with a search for lower electronic states, 2 runs (96 to 110 atoms): 52 to 361 s each on 16 vCPUs (AMD EPYC, Intel Xeon).", "RPBE single point on a slab, with a search for lower electronic states, 2 runs (96 to 110 atoms): 52 to 204 s each on 16 vCPUs (AMD EPYC, Intel Xeon).", "rev-vdW-DF2 force constants of an adsorbate by finite differences in the DFT code, 3 runs (110 atoms): 620 to 1,449 s each on 16 vCPUs (Intel Xeon)."]}